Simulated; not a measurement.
{"formula": "EuO(OH)", "space_group": "P2_1/m", "property": "band gap", "method": {"name": "HSE06, without phonons or spin–orbit coupling", "program": "dft", "known_error": "We have no test on trivalent europium, whose empty 4f level may set the gap, and in our tests on three chalcogenides of divalent europium, whose gaps start from 4f levels, HSE06 was 1 to 1.5 eV narrower than the measured gap."}, "notes": ["The least direct gap is taken within one spin.", "HSE06's band edges were sought on its k-mesh, at points where the ground state's bands lie at or near their edges, and where its own levels pointed to a narrower gap. So a place that symmetry doesn't fix is usually taken from those bands, and is only rough.", "HSE06 with spin–orbit coupling isn't set up here for magnets.", "Spin–orbit coupling, which is left out, splits a partly filled f shell, and may change this gap markedly.", "Coordinates of k are in the reciprocal axes of the conventional cell.", "The remaining notes are on the crystal's structure and ground state.", "r²SCAN puts Eu's filled 4f levels too high, which narrows the gap of a compound of divalent Eu or closes it, and its volume can be 5% too small. It also binds trivalent Eu too weakly, by about 0.6 eV for each Eu atom beyond its usual error, in our test against measurement.", "r²SCAN can choose the wrong magnetic order, or give one to a crystal that really has none."], "caution": "The crystal's structure or ground state is in some doubt; see the notes after the results.", "values": {"band_gap_eV": 3.1, "gap_type": "indirect, but nearly direct", "valence_top_at": "zone-boundary point k = (0, 0, 0.5)", "conduction_bottom_at": "near k = (0, 0.25, 0.5)", "least_direct_gap_eV": 3.11, "least_direct_gap_at": "zone-boundary point k = (0, 0, 0.5)", "band_gap_with_spin_orbit_eV": null}, "structure": {"cell": {"a": 4.361, "b": 3.742, "c": 6.097, "beta": 108.06}, "sites": [["Eu", "2e", 0.1732, 0.25, 0.3091], ["O", "2e", 0.7375, 0.25, 0.4531], ["O", "2e", 0.747, 0.25, 0.9372], ["H", "2e", 0.5206, 0.25, 0.9222]], "relaxed_in": "r²SCAN", "starting_structure": "a calculated one, made by putting other elements into a structure from the Materials Project or the Crystallography Open Database and relaxing it with the learned potential PET-OMat"}, "ground_state": {"method": "r²SCAN", "program": "dft", "energy_above_hull_meV_per_atom": 0, "band_gap_eV": 0.25, "magnetic_order": "ferromagnetic", "kind_of_order_is_decided_in_this_method": false}, "notes_on_the_results": {"notes": ["Both edges belong to the majority spin.", "The remaining notes are on the crystal's structure and ground state.", "Its Eu has a moment of about 6 μB, which marks it as trivalent, or nearly so. The real trivalent ion has no moment in its ground state, since its orbital moment, which is left out here, cancels its spin. r²SCAN also puts its one empty majority-spin 4f level at or just above the Fermi level, which closes any real gap or makes it far too narrow.", "The magnetic order is undecided, since the lowest states are too close to rank with confidence.", "The gap depends on the order: in r²SCAN and on the same k-points, another state, with opposed spins and no net moment, has a gap that is 0.09 eV wider."]}, "run_times": {"this_property": ["HSE06 single point with band energies (8 atoms, 80 k-points, bands at 6 k-points, spin-polarised): 21 s on 16 vCPUs (AMD EPYC)."]}}